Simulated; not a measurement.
{"formula": "Mn12Rh4N", "space_group": "P2/m", "property": "relaxed structure and formation energy", "method": {"name": "r²SCAN", "program": "dft", "known_error": "On magnetic metals in our tests, it missed measured formation enthalpies by 0.08 eV per atom and volumes by 2% on average. Its competing phases and elements may have used any of our builds. Put on one zero, their energies agreed within 0.13 meV per atom in nine of ten, but about one magnetic run in fifty ended in another state."}, "notes": ["A learned potential took the relaxation's first steps, and DFT finished it. No distortion of lower symmetry was looked for, except any that an order of spins or orbitals brings, so the crystal may be unstable against one.", "The hull is built from a list of measured and predicted phases of these elements, in the same method. Most of those were relaxed by a learned potential and then loosely by DFT, which in a few left the potential's cell as it was.", "In our tests the cohesive energies of 22 transition metals missed by 0.4 eV per atom on average, and a compound carries its elements' errors in proportion.", "The states at the Fermi level are averaged over about 0.1 eV.", "A label such as Mn1 counts that element's sites, in the structure's order.", "The formation energy is relative to antiferromagnetic δ-Mn (lower in r²SCAN than its usual form), fcc Rh and N₂ molecules.", "Our list of phases has no other structure of this formula, so none was compared.", "r²SCAN can give a metal moments that are too large, or that the real one lacks, and can choose the wrong order.", "r²SCAN's large moments on Mn made several metals' volumes over 5% too large in our tests."], "structure": {"cell": {"a": 4.442, "b": 5.717, "c": 9.115, "beta": 89.1}, "sites": [["Mn", "2m", 0.2765, 0, 0.833], ["Mn", "2n", 0.246, 0.5, 0.3403], ["Mn", "4o", 0.2522, 0.2565, 0.6015], ["Mn", "4o", 0.2401, 0.248, 0.1037], ["Rh", "2m", 0.2448, 0, 0.3622], ["Rh", "2n", 0.2706, 0.5, 0.8538], ["N", "1a", 0, 0, 0]], "relaxed_in": "r²SCAN", "before_relaxation": {"source": "a calculated one from the Alexandria database", "space_group": "P2/m", "cell": {"a": 4.26, "b": 5.234, "c": 9.199, "beta": 90.22}, "sites": [["Mn", "2m", 0.2625, 0, 0.8262], ["Mn", "2n", 0.2535, 0.5, 0.3394], ["Mn", "4o", 0.2504, 0.2522, 0.5816], ["Mn", "4o", 0.2596, 0.2584, 0.0874], ["Rh", "2m", 0.2488, 0, 0.3423], ["Rh", "2n", 0.2478, 0.5, 0.8324], ["N", "1a", 0, 0, 0]]}}, "values": {"formation_energy_eV_per_atom": -0.37, "energy_above_hull_meV_per_atom": 15, "cohesive_energy_eV_per_atom": 4.21, "band_gap_eV": 0.0, "states_at_fermi_level_per_eV_per_atom": 0.44, "unenhanced_sommerfeld_coefficient_mJ_per_K2_per_mol_of_atoms": 1.04, "density_g_per_cm3": 7.78, "volume_Å3_per_atom": 13.61, "magnetic_order": "ferrimagnetic", "kind_of_order_is_decided_in_this_method": true, "net_moment_μB_per_formula_unit": 17.38, "dimensions_of_bonding": 3, "is_polar": false, "nearest_neighbours_Å": {"Mn–N": 1.94, "Mn–Mn": 2.57, "Mn–Rh": 2.63}, "neighbours": {"Mn1 and Mn4": "1 N at 1.94 to 2.02 Å, 8 Mn at 2.57 to 2.96 Å and 4 Rh at 2.64 to 2.94 Å", "Mn2": "8 Mn at 2.59 to 2.76 Å and 4 Rh (1 at 2.76, 2 at 2.87 and 1 at 2.92 Å) [anticuboctahedron]", "Mn3": "8 Mn at 2.57 to 2.93 Å and 4 Rh at 2.63 to 2.70 Å [anticuboctahedron]", "Rh1 and Rh2": "12 Mn at 2.63 to 2.94 Å", "N": "6 Mn (2 at 1.94 and 4 at 2.02 Å) [NMn₆ octahedron]"}, "shortest_distances_of_other_pairs_Å": {"Rh–Rh": 3.3}, "lowest_mixture_of_other_formulas": [{"formula": "Mn3Rh", "space_group": "Pm-3m", "share_of_atoms": 0.706, "formation_energy_eV_per_atom": -0.331, "structure_is_from": "the Materials Project"}, {"formula": "Mn3RhN", "space_group": "Pm-3m", "share_of_atoms": 0.294, "formation_energy_eV_per_atom": -0.513, "structure_is_from": "the Materials Project"}], "energy_above_that_mixture_meV_per_atom": 15}, "run_times": {"relaxation_and_ground_state": ["The learned potential PET-OMat, first guess at the structure, which DFT may not use (17 atoms): 8 s on 4 vCPUs (AMD EPYC).", "r²SCAN single point (17 atoms, 48 k-points, spin-polarised): 27 s on 4 vCPUs (Intel Xeon).", "r²SCAN single point, 67 runs (spin-polarised): from 10 s (17 atoms, 140 k-points, light settings) to 74 s (17 atoms, 378 k-points) on 16 vCPUs, summing to 36 min.", "r²SCAN relaxation, 6 runs (spin-polarised): from 26 s (17 atoms, 160 k-points, 6 steps) to 2.2 min (17 atoms, 160 k-points, 8 steps) on 16 vCPUs, summing to 7.1 min.", "r²SCAN single point with band energies (17 atoms, 378 k-points, bands at 288 k-points, spin-polarised): 58 s on 16 vCPUs (Intel Xeon).", "Together these used 12 vCPU-hours."]}}